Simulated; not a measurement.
{"formula": "Li2BeH4", "space_group": "I-42m", "property": "refractive index and optical absorption", "method": {"name": "r²SCAN by independent particles, moved to HSE06's gap, without excitons, local fields, phonons or spin–orbit coupling", "program": "dft", "known_error": "In our tests on 54 crystals with direct gaps over 1.2 eV, it missed the refractive index measured below the gap by 3% on average, while Abbe numbers were about a quarter too high, and absorption near the edge was often only half the measured."}, "notes": ["Coordinates of k are in the reciprocal axes of the conventional cell.", "The remaining notes are on the crystal's structure and ground state.", "The gap in r²SCAN is typically 20 to 30% too narrow, by our tests."], "values": {"refractive_index_at_long_wavelengths": 1.65, "electronic_permittivity": 2.72, "refractive_index_at_589_nm": 1.68, "refractive_index_at_589_nm_by_polarisation": {"across c": 1.67, "along c": 1.7}, "birefringence_at_long_wavelengths": 0.022, "birefringence_at_589_nm": 0.025, "abbe_number": 31, "onset_of_direct_absorption_at_1_per_μm_eV": 6.73, "onset_above_band_gap_eV": 1.49, "onset_of_direct_absorption_at_10_per_μm_eV": 6.84, "direct_absorption_at_589_nm_per_μm": 0, "efficiency_of_an_ideal_solar_cell_0.5_μm_thick_by_direct_absorption_percent": 0.0}, "structure": {"cell": {"a": 4.488, "c": 6.502}, "sites": [["Li", "4d", 0, 0.5, 0.25], ["Be", "2a", 0, 0, 0], ["H", "8i", 0.1885, 0.1885, 0.1188]], "relaxed_in": "r²SCAN", "starting_structure": "a calculated one from the Alexandria database"}, "ground_state": {"method": "r²SCAN", "program": "dft", "energy_above_hull_meV_per_atom": 12, "magnetic_order": "none"}, "notes_on_the_results": {"notes": ["Every transition is moved up by 0.59 eV, which makes the least direct gap 6.73 eV, as in HSE06. The band gap in HSE06 is 5.24 eV, and without phonons nothing is absorbed between the two.", "The transition across r²SCAN's least direct gap, at a point near k = (0.18, 0, 0), is allowed: its Kane energy 2|p|²/m is 1.38 eV, as a mean over polarisations (2.1 across c and 0.05 along c).", "Some polarisation reaches 1 per μm at 6.73 eV, and at 6.82 eV all of them do, a spread of 0.09 eV. By axis, it is first reached at 6.73 eV across c and 6.82 eV along c.", "Up to 14 eV, the mean ε₂, smoothed by 0.1 eV, has a peak of 7.7 at 7.7 eV.", "The onsets share the error of HSE06's gap. In our tests on crystals other than halides to which it gave 4 to 6 eV, HSE06 missed 14 measured band gaps by 0.4 eV on average, nearly always too narrow, and 28 edges of absorption by as much, either way.", "The remaining notes are on the crystal's structure and ground state.", "The crystal lies 12 meV per atom above another structure of this formula, a measured one (COD 4311660) in space group P2_1/c."]}, "run_times": {"this_property": ["HSE06 single point with band energies (7 atoms, 75 k-points, bands at 3 k-points): 5 s on 16 vCPUs (Intel Xeon).", "r²SCAN single point with independent-particle optics (7 atoms, 245 k-points, 25 bands, k·p interpolation between the k-points): 17 s on 4 vCPUs (Intel Xeon).", "r²SCAN single point with independent-particle optics (7 atoms, 245 k-points, 1 k-point for the optics, 13 empty bands): 5 s on 4 vCPUs (Intel Xeon).", "Together these used 2.8 vCPU-minutes."]}}